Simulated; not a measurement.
{"property": "core-level binding energies and their shifts (XPS)", "surface": "hydroxylated anatase TiO₂(001), with 4.7 terminal OH per nm²", "species": "O3 (ozone), adsorbed whole. 1 of its O is bonded to 1 Ti of the surface.", "structure_from": "r²SCAN+rVV10 in our DFT code relaxed it, after a search with a learned potential. It's the lowest structure found in which the adsorbate stays whole, and its reactions, which may lead lower, weren't searched for. In that functional it lies at -0.41 eV from the clean slab and the free adsorbate.", "series": ["Core levels after adsorption of oxidants on hydroxylated anatase TiO₂(001), with 4.7 terminal OH per nm², changing the oxidant", "Core levels after adsorption of O3 on hydroxylated crystalline oxides, changing the oxide", "Core levels after adsorption of O3 on anatase TiO₂(001), changing how the surface is ended"], "slab": "The slab was cut from the bulk crystal, with 4 trilayers, of which the lowest 2 are held. Split water has opened every third row of its Ti–O–Ti bridges, at places that were sought with the learned potential PET-MAD and ranked in r²SCAN+rVV10. Its back has the same ending, which is held too. Here its cell has 12 H, 81 O and 36 Ti in all, on 1.28 nm², which makes 0.78 of the added species per nm². The spacing of the opened rows is this cell's, and the slab leaves out the real clean face's reconstruction. One OH in six gives no hydrogen bond.", "definition": "A binding energy is the energy that takes one electron out of that atom's core shell, with the other electrons relaxed and the nuclei held, as in the main line of an X-ray photoelectron spectrum (XPS). It counts from the clean face's vacuum level, with the substrate's own lines held where they are on the clean face, as spectra are aligned in practice. A measured spectrum counts from the sample's Fermi level, and so lies several eV lower, so it's the distances between the lines here, the substrate's included, that compare with one. A shift is this line less the other, so that a positive one is a higher binding energy. Its initial-state part is the change in the depth of the shell's Kohn–Sham level without a hole, and its final-state part is the rest, which is negative where the hole is better screened. Satellites, multiplets and vibrations are left out.", "method": "Plane-wave PAW DFT in VASP 6.6.1, in r²SCAN, HSE06 and PBEsol, all on that one structure, with a cutoff of 450 eV, real-space projectors, Gaussian smearing of 0.05 eV, a shifted 2×2 mesh, and the Coulomb kernel cut off across the vacuum. The PAW files are H, O and Ti_sv. Each energy is the difference of two self-consistent total energies, with and without the hole (ΔSCF). The hole is spherical and has no spin, and the rest of the core is frozen. The runs have no spin. The electron leaves the slab. Our own classical correction turns the thin slab, with a hole in every cell, into a thick solid with one hole. It treats the hole as a charge in a layered dielectric (after Komsa and Pasquarello, Phys. Rev. Lett. 110, 095505, 2013), whose permittivity is the slab's own answer to a field in r²SCAN. With a hole the bands' fillings are held, with few or no empty bands, so VASP's warnings of too few bands and of their order are expected. The energy is minimised until a step gains under 3 meV, or for at most 16 steps (twice, if those still gain over 30), in PBEsol from the ground state's orbitals, and then in each other functional from the last one's. That aims at the state which grows out of the ground state, though where the hole pulls an empty level down, electrons can drift into it. HSE06 took one point of that mesh, plus r²SCAN's change from there to the whole mesh. Charges are Bader's, from critic2, and count the hole's own. They're only a rough guide to a shift, since a hole makes its atom's basin swell, and the border between two atoms of one element moves easily. So a species' gain of Bader electrons overstates what the hole draws from the slab, most of all where its atom is bonded to the surface. A bond here is a distance within about 0.4 Å of the sum of two covalent radii.", "scale": "The calculation gives only differences, so each functional is made to match one measured line of each element, which no shift depends on: O 1s at 539.9 eV in H2O gas (as given by Ozaki et al., 2016); Ti 2p3/2 at 453.8 eV from the Fermi level in titanium (as given by the X-Ray Data Booklet), with HSE06 made to match r²SCAN on TiCl4 gas instead. ", "known_errors": "Our lab check was on OH, water and small molecules on oxides, half of them on TiO₂. r²SCAN missed 14 measured shifts between two lines of one element in one sample by 0.30 eV on average, or 11% of their mean size (HSE06 by 0.31 eV and PBEsol by 0.29 eV), and by 1.1 at most, and had the right sign in 14 of the 14 of 0.2 eV or more. It missed 4 distances between lines of unlike elements by 0.34 eV on average, or 0.16% (HSE06 by 0.26 eV and PBEsol by 0.53 eV), and by 0.5 at most. That met our own marks. A transition metal's own line in a compound is less sure: r²SCAN missed 6 measured shifts of Ti, Cr, Fe and Co between gases by 0.45 eV on average, or 18% (HSE06 by 0.30 eV). The scale of Ti is set in a metallic crystal, and carries over to other materials less well. On such scales r²SCAN's binding energies of gases were off from measurements by -0.1 to +0.1 eV for Sn, -1.2 to -0.3 eV for Ti, -1.1 to -0.3 eV for Cr, +0.3 to +0.4 eV for Fe and +0.2 to +0.9 eV for Co (at most 0.3%), and no other element was tested. A distance between such a line and another element's has that error too, and shifts between like compounds should be surer. On the molecules by which we chose the PAW files, r²SCAN's shifts differed on average from those of all-electron PySCF, whose whole core relaxes, by 0.03 eV for O (2%; 8 molecules; 0.05 eV in the final-state part alone) and 0.09 eV for Ti (3%; 3 molecules; 0.10 eV in the final-state part alone). In tests on a few insulators and semiconductors, a line moved by 0.03 eV on average and 0.16 at most with the holes twice as far apart, at the same coverage (21 holes, in PBEsol); by 0.03 eV on average and 0.10 at most with a thicker slab (9 holes, in PBEsol); by 0.01 eV on average and 0.08 at most with a finer k-mesh (15 holes, in PBEsol); by 0.03 eV on average and 0.13 at most with a cutoff of 600 eV and exact projectors (9 holes, in r²SCAN). Between our thin slabs of one compound, the distance of the substrate's own lines from each other varies by up to about 0.4 eV (0.7 in SrTiO₃). No shift of a surface species from a free molecule was checked against measurements, and such a one also has the error of the face's vacuum level. The lines are for this coverage, and include the field of the species in the other cells. In three PBEsol tests outside metals, a quarter of the coverage moved a line by 0.14 to 0.37 eV, or 14 to 27% of the species' change to the vacuum level. A line also depends on its structure: bonds 0.02 Å shorter moved one molecule's Hf 4f by 0.22 eV.", "substrate": {"about": "Its own lines are of a hole on one atom near the clean slab's middle, which is only 5 Å under its outermost atoms, moved by their initial-state shifts to the mean of that element's atoms there.", "binding_energy_eV": {"Ti 2p3/2": {"r²SCAN": 463.5, "HSE06": 463.84, "PBEsol": 463.03}, "O 1s": {"r²SCAN": 535.65, "HSE06": 535.76, "PBEsol": 535.69}}, "standard_deviation_of_those_atoms'_levels_in_r²SCAN_eV": {"Ti": 0.06, "O": 0.12}, "electronic_permittivity_in_the_slab's_middle_in_r²SCAN": 5.6, "change_of_the_vacuum_level_from_the_clean_face's_in_r²SCAN_eV": -0.21}, "lines": [{"line": "O 1s", "atom": "O1", "which_is": "O in O3, bonded to O, and to Ti of the surface", "atoms_like_it_with_itself": 1, "bond_lengths_ang": {"O": [1.27], "surface Ti": [2.5]}, "height_over_the_clean_face's_outermost_heavy_atom_ang": 0.6, "binding_energy_eV": {"r²SCAN": null, "HSE06": null, "PBEsol": null}}, {"line": "O 1s", "atom": "O2", "which_is": "O in O3, bonded to O", "atoms_like_it_with_itself": 1, "bond_lengths_ang": {"O": [1.26]}, "height_over_the_clean_face's_outermost_heavy_atom_ang": 0.8, "binding_energy_eV": {"r²SCAN": null, "HSE06": null, "PBEsol": null}}, {"line": "O 1s", "atom": "O3", "which_is": "O in O3, bonded to 2 O", "atoms_like_it_with_itself": 1, "bond_lengths_ang": {"O": [1.26, 1.27]}, "height_over_the_clean_face's_outermost_heavy_atom_ang": 1.4, "binding_energy_eV": {"r²SCAN": null, "HSE06": null, "PBEsol": null}}, {"line": "Ti 2p3/2", "atom": "Ti4", "which_is": "surface Ti bonded to 5 O, and to O of the species", "atoms_like_it_with_itself": 1, "bond_lengths_ang": {"O": [1.82, 1.87, 1.92, 1.93, 1.94], "species O": [2.5]}, "height_over_the_clean_face's_outermost_heavy_atom_ang": -1.6, "binding_energy_eV": {"r²SCAN": 463.47, "HSE06": 463.76, "PBEsol": 463.03}, "shifts": [{"from": "the substrate's own line", "eV": {"r²SCAN": -0.03, "HSE06": -0.08, "PBEsol": 0.0}, "initial-state_part_in_r²SCAN_eV": -0.22, "final-state_part_in_r²SCAN_eV": 0.19}], "in_r²SCAN": {"bader_charge_without_and_with_the_hole_e": [2.31, 2.11], "correction_for_the_hole's_images_already_included_eV": 2.26}}], "agreement_of_the_functionals": {"shifts_whose_sign_they_agree_on": 0, "shifts_whose_sign_they_disagree_on": 0, "other_shifts_within_0.1_eV_of_zero_in_one_or_more": 1, "their_mean_span": "0.07 eV, where the shifts are nearly zero"}, "clean_face's_top_atoms'_binding_energies_in_r²SCAN_eV": ["O bonded to H and Ti, 0.1 Å deep: 536.17", "O bonded to H and Ti, 0.1 Å deep: 536.97", "Ti bonded to 5 O, 1.7 Å deep: 463.21", "O bonded to 2 Ti, 0.9 Å deep: 535.73", "O bonded to 3 Ti, 1.9 Å deep: 535.79", "O bonded to 3 Ti, 3.5 Å deep: 535.63"], "structure": {"about": "In Å, with z along the outward normal. The atoms with lines are numbered, and the rest of the species and the slab's nearest atoms follow.", "cell_ang": [[11.325, 0.0, 0.0], [0.0, 11.325, 0.0], [0.0, 0.0, 23.0]], "atoms": ["O1 0.00 0.00 0.00", "O2 -2.13 0.03 0.20", "O3 -1.01 0.01 0.77", "Ti4 -1.04 -0.05 -2.27", "O -1.10 -1.74 -1.60", "O -1.09 1.72 -1.69", "O 0.84 -0.04 -2.67", "O -2.92 -0.03 -2.70", "O -1.04 -0.06 -4.21", "Ti 0.83 -0.03 -4.63", "Ti -2.91 -0.04 -4.64", "Ti -1.02 -3.43 -2.19", "Ti -1.04 3.39 -2.20", "O 2.67 1.63 -1.54", "O -4.76 1.61 -1.56", "Ti 2.74 -0.01 -2.33", "O 2.77 -1.67 -1.57"]}, "run_times": ["the ground state of a slab in VASP, in PBEsol and then r²SCAN, with its answer to a field (129 atoms): 1,269 s on 16 vCPUs (AMD EPYC).", "the ground state of a slab in VASP, in PBEsol and then r²SCAN and then HSE06 (129 atoms): 3,505 s on 16 vCPUs (AMD EPYC).", "a core hole of a slab in VASP, in PBEsol and then r²SCAN, 4 runs (129 atoms): 558 to 1,578 s each on 16 vCPUs (AMD EPYC, Intel Xeon).", "a core hole of a slab in VASP, in PBEsol and then r²SCAN and then HSE06, 4 runs (129 atoms): 2,185 to 3,988 s each on 16 vCPUs (AMD EPYC).", "a core hole of a slab in VASP, in r²SCAN, 2 runs (129 atoms): 1,454 to 1,621 s each on 16 vCPUs (AMD EPYC, Intel Xeon).", "a core hole of a slab in VASP, in r²SCAN and then HSE06, 2 runs (129 atoms): 3,284 to 3,833 s each on 16 vCPUs (AMD EPYC)."]}